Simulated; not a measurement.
{"formula": "Mn7Pd9", "space_group": "I4/mmm", "property": "lattice thermal conductivity", "of": {"temperature_K": 300}, "method": {"name": "the phonons' Boltzmann equation with three-phonon, four-phonon and isotope scattering but none by electrons or spins, and wave-like tunnelling between branches, on forces from r²SCAN", "program": "The DFT code, phono3py 4.13 and FourPhonon 1.3, with our own scripts for the force constants", "known_error": "In our test on six metals, against the lattice's part in published calculations that have the electrons' scattering, three came within 15% and three were about 2 to 4 times too high, and four carbides and nitrides that we checked for their high values were 4 to 9 times too high."}, "notes": ["Its metals are perfectly ordered here, and a real alloy of them may not be. The conductivity is the ordered model's. Scattering by disorder is left out, so the disordered alloy's may be several times lower, above all where it mixes unlike masses.", "The conductivity is a mean over directions, for the perfect lattice as it is at 0 K, whether or not that survives to this temperature.", "The force constants were fitted to the forces in 68 randomly displaced supercells, without the long-range forces of Born charges, which need a gap.", "The forces are those of the ferrimagnetic state that was calculated, at 0 K. Heat that the spins carry is left out, and so is their scattering of phonons. That scattering would lower the lattice's part, above all where the spins are disordered.", "In r²SCAN the crystal has no gap, or one of under 0.1 eV. Heat that electrons carry, which is most of a good metal's, is left out, and so is their scattering of phonons. In our test, InAs, InSb and black phosphorus, whose calculated gaps are under 0.1 eV, came within 13% of their measured conductivities. Cu, TiC and θ-TaN came within 15% of the lattice's part in published calculations that have that scattering, but W was 4 times as high. Al was about 2 to 3.5 times as high as published even without it. TiN, HfN, TaC and NbC, which were checked for their high values, were 4 to 9 times as high as published lattice parts.", "The strongest bonds set the cubic forces' share, which says little of a loosely held atom.", "The carriers' medians are weighted by the heat that each mode carries, and that of the free path needn't be the product of the other two. These medians follow whichever modes still carry the heat, so more scattering can raise them.", "Branches are counted from the lowest at each wavevector.", "The phonons' mesh has 350 wavevectors, and a listed mode's share of the heat is that of all its equivalent wavevectors together. The modes nearest Γ also stand for the longer waves that the mesh misses, so their shares, and those of the lowest frequencies, depend on the mesh.", "Tunnelling between branches is in the conductivity, and is left out of the shares of the heat and of the medians.", "The grains' walls are taken to scatter every phonon.", "This cell is nearly made up of copies of a smaller one, whose branches it folds together, so tunnelling's share isn't settled. In our test, on structures that a learned potential relaxed and with its forces, practically pure MgO, Si and AlN in cells of 16 to 64 atoms got 11 to 25% less conductivity than in their own cells, and up to 22% of it counted as tunnelling, against under 1%.", "The heat capacity and the diffusivity too are the vibrations' alone.", "The supercells' electrons are smeared by 0.2 eV, which weakens any anomaly that comes from the Fermi surface.", "Wavevectors q are in the reciprocal axes of the conventional cell.", "The remaining notes are on the crystal's structure and ground state.", "r²SCAN can give a metal moments that are too large, or that the real one lacks, and can choose the wrong order.", "r²SCAN's large moments on Mn made several metals' volumes over 5% too large in our tests."], "structure": {"cell": {"a": 8.037, "c": 7.321}, "sites": [["Mn", "2a", 0, 0, 0], ["Mn", "4c", 0, 0.5, 0], ["Mn", "8h", 0.2589, 0.2589, 0], ["Pd", "2b", 0, 0, 0.5], ["Pd", "16n", 0, 0.2518, 0.2399]], "relaxed_in": "r²SCAN", "starting_structure": "a calculated one from the Materials Cloud three-dimensional crystals database, as copied in the data set Massive Atomic Diversity"}, "values": {"conductivity_W_per_m_K": 5.7, "conductivity_by_axis_W_per_m_K": {"a": 5.4, "b": 5.4, "c": 6.3}, "isotopically_pure_conductivity_W_per_m_K": 5.8, "conductivity_in_100_nm_grains_W_per_m_K": 4.3, "lattice_thermal_diffusivity_mm2_per_s": 2.1, "isochoric_heat_capacity_MJ_per_m3_K": 2.67, "heat_carriers": {"median_free_path_nm": 19, "median_speed_km_per_s": 2.6, "median_lifetime_ps": 6.5, "percent_of_heat_capacity_that_carries_half_the_heat": 1.7}, "frequency_below_which_heat_is_carried_cm-1": {"50%": 68, "90%": 139}, "percent_of_heat_by_frequency_cm-1": {"0 to 40": 26, "40 to 60": 19, "60 to 80": 16, "80 to 100": 14, "100 to 120": 8, "120 to 140": 8, "140 to 160": 5, "over 160": 5}, "percent_of_heat_by_branch": {"1": 19, "2": 15, "3": 29, "4": 2, "5": 3, "6": 5, "7 to 48": 27}, "modes_that_carry_the_most_heat": [{"branch": 3, "at": "q = (1/5, 0, 0)", "equivalent_wavevectors": 4, "frequency_cm-1": 38, "speed_km_per_s": 4.5, "lifetime_ps": 42, "percent_of_heat": 6.7}, {"branch": 3, "at": "q = (0, 0, 1/7)", "equivalent_wavevectors": 2, "frequency_cm-1": 30, "speed_km_per_s": 4.5, "lifetime_ps": 91, "percent_of_heat": 5.1}, {"branch": 3, "at": "q = (1/5, 0, 1/7)", "equivalent_wavevectors": 8, "frequency_cm-1": 54, "speed_km_per_s": 4.9, "lifetime_ps": 13, "percent_of_heat": 3.7}, {"branch": 3, "at": "q = (1/5, 1/5, 1/7)", "equivalent_wavevectors": 8, "frequency_cm-1": 69, "speed_km_per_s": 4.8, "lifetime_ps": 8.2, "percent_of_heat": 2.0}, {"branch": 3, "at": "q = (1/5, 1/5, 0)", "equivalent_wavevectors": 4, "frequency_cm-1": 56, "speed_km_per_s": 4.6, "lifetime_ps": 15, "percent_of_heat": 2.0}, {"branch": 1, "at": "q = (1/5, 0, 1/7)", "equivalent_wavevectors": 8, "frequency_cm-1": 22, "speed_km_per_s": 2.3, "lifetime_ps": 32, "percent_of_heat": 2.0}, {"branch": 2, "at": "q = (1/5, 0, 1/7)", "equivalent_wavevectors": 8, "frequency_cm-1": 32, "speed_km_per_s": 3.0, "lifetime_ps": 16, "percent_of_heat": 1.7}, {"branch": 1, "at": "q = (1/5, 0, 0)", "equivalent_wavevectors": 4, "frequency_cm-1": 24, "speed_km_per_s": 2.8, "lifetime_ps": 25, "percent_of_heat": 1.5}], "heat_capacity_weighted_anharmonic_linewidth_percent_of_frequency": 1.2, "cubic_forces_at_classical_thermal_displacements_percent_of_harmonic": 18, "four_phonon_percent_of_heat_carrying_phonons_scattering": 7, "tunnelling_percent_of_conductivity": null}, "ground_state": {"method": "r²SCAN", "program": "dft", "energy_above_hull_meV_per_atom": 0, "magnetic_order": "ferrimagnetic"}, "notes_on_the_results": {"notes": ["The conductivity would be 8% higher without four-phonon scattering, and 1% lower in the relaxation-time approximation.", "Our own correction for the longest sound waves, which phono3py's mesh samples poorly, gives 11% of the conductivity.", "Tunnelling isn't calculated again for the mean values without four-phonon scattering, with one isotope of each element and in grains, but is held at 0.42 W/(m K).", "A separate calculation of its harmonic spectrum, by frozen waves, found no imaginary mode at its own wavevectors."]}, "run_times": {"this_property": ["Drawing of randomly displaced supercells: 2 s on 4 vCPUs (AMD EPYC).", "r²SCAN single point, 72 runs (spin-polarised): from 77 s (48 atoms, 32 k-points) to 7.0 min (80 atoms, 50 k-points) on 16 vCPUs (AMD EPYC), summing to 3.5 h.", "phono3py and FourPhonon, phonon Boltzmann transport with three-phonon scattering and randomly sampled four-phonon processes, after a fit of force constants to given forces (16 atoms, 350 three-phonon q-points): 2.9 min on 16 vCPUs (AMD EPYC).", "Together these used 56 vCPU-hours."]}}